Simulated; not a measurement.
{"formula": "CaPdNpO6", "space_group": "P-31c", "property": "refractive index and optical absorption", "method": {"name": "r²SCAN by independent particles, moved to HSE06's gap, without excitons, local fields, phonons or spin–orbit coupling", "program": "dft", "known_error": "We have no test on magnets, and in our tests on 54 other crystals with direct gaps over 1.2 eV, it missed the refractive index measured below the gap by 3% on average."}, "notes": ["Spin–orbit coupling, which is left out, splits a partly filled f shell, and may change the gap and this spectrum markedly.", "The onsets share the error of HSE06's gap. We have no test on such magnets, and in our tests on four magnetic dioxides of actinides HSE06 missed the measured gap by 0.3 eV on average.", "The remaining notes are on the crystal's structure and ground state.", "A partly filled 5f shell has several states in r²SCAN, and a calculation can end in one that is up to 0.1 eV per atom above the lowest, with another gap and another ranking of the magnetic orders.", "The ground state's moments on neptunium are the spins alone, without the orbital moments that spin–orbit coupling brings. The real moments on neptunium, and their order, may be quite different, or they may vanish.", "r²SCAN puts the filled 5f levels of neptunium too high and the empty ones too low, so the real gap may be much wider than r²SCAN's, as it was by 1.5 to 2 eV in our tests of three dioxides.", "With spin–orbit coupling a gap in r²SCAN is usually too narrow, so it needn't be nearer the real one than the gap without.", "r²SCAN can choose the wrong magnetic order, or give one to a crystal that really has none."], "caution": "Some of these results are doubtful; see the notes after them.", "structure": {"cell": {"a": 5.288, "c": 10.188}, "sites": [["Ca", "2b", 0, 0, 0], ["Pd", "2c", "1/3", "2/3", 0.25], ["Np", "2d", "2/3", "1/3", 0.25], ["O", "12i", 0.0086, 0.3597, 0.1409]], "relaxed_in": "r²SCAN", "starting_structure": "a calculated one from the Alexandria database"}, "values": {"refractive_index_at_long_wavelengths": 2.27, "electronic_permittivity": 5.17, "refractive_index_at_589_nm": 2.38, "refractive_index_at_589_nm_by_polarisation": {"across c": 2.48, "along c": 2.16}, "birefringence_at_long_wavelengths": 0.27, "birefringence_at_589_nm": 0.32, "abbe_number": 15, "onset_of_direct_absorption_at_1_per_μm_eV": 3.37, "onset_above_band_gap_eV": 0.31, "onset_of_direct_absorption_at_10_per_μm_eV": 3.67, "direct_absorption_at_589_nm_per_μm": 0, "efficiency_of_an_ideal_solar_cell_0.5_μm_thick_by_direct_absorption_percent": 2.2}, "ground_state": {"method": "r²SCAN", "program": "dft", "energy_above_hull_meV_per_atom": 31, "magnetic_order": "ferromagnetic", "kind_of_order_is_decided_in_this_method": false}, "notes_on_the_results": {"notes": ["Every transition is moved up by 1.55 eV, which makes the least direct gap 3.09 eV, as in HSE06. The band gap in HSE06 is 3.06 eV, and without phonons nothing is absorbed between the two.", "The transition across r²SCAN's least direct gap, at M, is forbidden or nearly so: its Kane energy 2|p|²/m is under 0.01 eV. The first transition at that point whose mean Kane energy is 1 eV or more lies 2.36 eV higher.", "The polarisations' onsets lie close together: their spread, from where one reaches 1 per μm to where all do, is 0.01 eV.", "Up to 10 eV, the mean ε₂, smoothed by 0.1 eV, has 6 peaks, of which the lowest in energy and the most prominent are 3.6 at 4.2 eV, 8.1 at 6.3 eV, 6.4 at 7.1 eV and 3.6 at 8.5 eV.", "Sunlight (AM1.5G) offers 1.5 mA/cm² above the band gap of 3.06 eV, of which a film 500 nm thick on a mirror, with no reflection at its front, absorbs 0.9. With only the radiative loss of a perfect absorber with that gap, a film's efficiency would be 2.2%. That is as uncertain as the absorption near the edge.", "The shift exceeds the gap that it corrects, so the strength of the absorption near the edge is uncertain. Where that absorption is strong, the index is uncertain too, even at long wavelengths. In a magnet one shift for all transitions is crude, and those within an ion's own shell, which colour many such crystals, are missing. With Np, spin–orbit coupling could lower the edge by anything from almost nothing to about 1.2 eV, and no value from this spectrum is corrected for that. If p, d or f levels of Np form a band edge, spin–orbit coupling mixes them, which can brighten a weak or forbidden transition, though not one that parity forbids. r²SCAN misplaces the f levels of Np, so the transitions from or to them are unreliable.", "The remaining notes are on the crystal's structure and ground state.", "The magnetic order is undecided, since the lowest states are too close to rank with confidence."]}, "run_times": {"this_property": ["HSE06 single point with band energies, 2 runs (18 atoms, 32 k-points, bands at 1 k-point, spin-polarised): 87 to 95 s each on 16 vCPUs.", "PBEsol+U single point, 2 runs (18 atoms, 12 k-points, spin-polarised): 6 to 19 s each on 4 vCPUs.", "PBEsol+U search for the lowest filling of the orbitals (18 atoms, 12 k-points, spin-polarised, light settings): 3.6 min on 4 vCPUs (Intel Xeon).", "r²SCAN single point with independent-particle optics, 2 runs (18 atoms, 196 k-points, spin-polarised): 34 s (1 k-point for the optics, 70 empty bands) and 3.9 min (98 empty bands, k·p interpolation between the k-points) on 16 vCPUs.", "Together these used 2.3 vCPU-hours."]}}